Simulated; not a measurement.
{"formula": "TiFeRhAl", "space_group": "F-43m", "property": "point defect", "of": {"defect": "C on Al's site"}, "method": {"name": "r²SCAN supercell at one k-point, searched from several starting structures in PBEsol, corrected for its size, and set against HSE06's band edges", "program": "VASP 6.6.1, with our DFT code for the band edges and the permittivity, and pydefect 0.10.1 for the correction"}, "notes": ["Only the nearest neighbours are listed, so longer bonds may be left out. HSE06 may make the gap of a non-magnetic compound of Fe far too wide, as it does pyrite's by over 1 eV, so levels may lie nearer one edge or both than is given. The edges' error also passes into the formation energies of charged states, and of those with a shallow or localised carrier.", "The remaining notes are on the crystal's structure and ground state.", "In an intermetallic compound, boride, carbide or silicide of a transition metal, the gap in r²SCAN can be too wide as well as too narrow."], "caution": "Some of these results are doubtful; see the notes after them.", "values": {"host_band_gap_eV": 1.29, "stable_charges": [1, 0], "further_charges_may_be_stable": true, "transition_levels": [{"charges": "+1/0", "above_valence_band_eV": null, "below_conduction_band_eV": null}], "formation_energy_with_fermi_level_at_valence_band_top_eV": {"+1": 5.45, "0": null}, "formation_energy_with_fermi_level_in_mid_gap_eV": 6.1, "growth_for_these_energies": {"favours_the_defect": "most", "chemical_potentials_from_elements_at_0_K_eV": {"C": -1.57, "Al": -0.85}, "in_equilibrium_with": ["solid RhAl from the Materials Project", "solid TiFe₂ (structure by analogy)", "solid Rh₂TiAl from OQMD", "solid Ti₆C₅ from Alexandria"]}}, "structure": {"cell": {"a": 5.924}, "sites": [["Ti", "4a", 0, 0, 0], ["Fe", "4c", 0.25, 0.25, 0.25], ["Rh", "4d", 0.75, 0.75, 0.75], ["Al", "4b", 0.5, 0.5, 0.5]], "relaxed_in": "r²SCAN", "starting_structure": "a calculated one from the Open Quantum Materials Database"}, "ground_state": {"method": "r²SCAN", "program": "our DFT code", "energy_above_hull_meV_per_atom": 0, "magnetic_order": "none"}, "notes_on_the_results": {"notes": ["Charges from +1 to −1 were calculated, in a supercell of 64 atoms whose images lie 10.3 Å apart. There, at one mean-value k-point, away from Γ, VASP relaxed ten defect structures with PBEsol, and then, with r²SCAN, the best at each charge that the defect held. A relaxation stops, often at its first step in the second functional, once it is predicted to gain under 4 meV more in the first or 8 meV in the second, and that gain is counted. One that runs out of steps may have up to 50 meV left. The size correction (after Kumagai and Oba) uses a static permittivity of 54. Across a direct gap of only 0.40 eV that permittivity may be too large, and so the correction too small.", "Aligned by the mean electrostatic potential, HSE06's valence-band top lies 0.39 eV below r²SCAN's, and its conduction-band bottom 0.53 eV above r²SCAN's, whose gap is 0.37 eV with the supercell's settings. Unless it is said below, a deep level stays put while those edges move, so its depth changes by that edge's shift.", "The level (+1/0) isn't settled: at a charge of 0, not every starting structure settled in the search for a distortion that traps its electron. It isn't known whether the defect can turn negative.", "At a charge of +1, it has 2 Fe at 1.90 Å, 2 Rh at 2.16 Å and 5 Ti at 2.24 to 3.09 Å, where Al had 4 Fe at 2.57 Å, 4 Rh at 2.57 Å and 6 Ti at 2.96 Å (of which 1 Ti is now 3.82 Å away, 2 Fe are now 3.21 Å away and 2 Rh are now 3.17 Å away), and lies 0.9 Å off the site.", "At a charge of −1 the extra electrons spread widely from each of the search's usual starting structures that settled in PBEsol, whose conduction band lies too low. So three distorted starting structures were relaxed again at a k-point where that band lies 0.24 eV higher. The lowest structure that kept those electrons localised gave no such state back at the usual k-point, with its atoms held. A DX centre isn't ruled out.", "These further numbers aren't settled. With a calculated band mass of 0.78 free-electron masses, a hydrogen-like model would bind the electron at a charge of 0 by under 0.01 eV.", "These numbers aren't settled, and are only for information. With the Fermi level at the valence-band top, the formation energy came out at 6.74 eV or less at a charge of 0. A bound isn't a run's energy, but that of the next charge with a weakly bound carrier added."], "on_the_method": {"known_error": "Twenty donors' levels were 0.15 eV from measured ones on average, but the seven deeper than 0.1 eV were 0.4 off and the worst 1.4; formation energies were 0.5 eV off for Schottky and Frenkel pairs, nearly all in halides, and a like calculation of neutral oxygen vacancies was 0.8 eV off."}}, "run_times": {"this_property": ["Our DFT code, r²SCAN single point (4 atoms, 6×6×6 k-mesh): 3 s on 4 vCPUs (AMD EPYC).", "Our DFT code, HSE06 single point with band energies (4 atoms, 7×7×7 k-mesh, bands at 3 k-points): 51 s on 16 vCPUs (Intel Xeon).", "Our DFT code, r²SCAN single point with band energies (4 atoms, 7×7×7 k-mesh, bands at 4 k-points): 7 s on 4 vCPUs (Intel Xeon).", "Our DFT code, r²SCAN DFPT Γ-point phonons, permittivity and Born charges with their ground state (4 atoms, 9×9×9 k-mesh, 14×14×14 k-mesh for the density and further k-points of its own for the field's response): 73 s on 4 vCPUs (AMD EPYC).", "pydefect, finite-size charge corrections, 8 runs: 2 to 3 s each on 4 vCPUs (AMD EPYC), summing to 18 s.", "Its runs, timed or not, include those on the perfect crystal, and any on an element, but not those behind its hull of competing phases."]}}